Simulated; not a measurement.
{"formula": "Co3Ir", "space_group": "Pnma", "property": "orbital make-up of the electronic states", "method": {"name": "r²SCAN, with Löwdin's projections of the states", "program": "our DFT code", "known_error": "In our tests on 61 crystals, our DFT code and VASP agreed within 0.05 eV on a centre and 1 point on a share nine times in ten, but another choice of orbitals often changes a share by 10 to 60% of itself, and typically moves a centre by 0.1 eV, or by 0.3 for an early metal's d and 0.7 for a metal's p."}, "notes": ["Our DFT code projects the states on free atoms' orbitals, made orthogonal by Löwdin's method, and our own script averages over energy, so counts and shares are approximate.", "A shell's centre is the mean energy of the middle 80% of its filled states, over all its element's atoms, and its marks are the means around their 10% and 90% points. Its count includes its share of the bonds, so a formally empty shell has one too.", "Energies are from the Fermi level, and states are counted down to −12 eV. A shell may have gaps between its marks, so its centre is a mean and needn't be a level. Weight in a distant band can pull a mark far out, and the centre too.", "Densities of states are of both spins, and are converged to about 5%, except beside narrow peaks and in dips. Those at the Fermi level are averaged over about 0.1 eV, so beside a steep edge they take in its tail.", "The rest of the states lies in shells that aren't named, such as most elements' outer s, or in no orbital, as between the atoms. Most metals' empty p shells aren't projected on, so their neighbours' counts and shares take in part of that weight.", "These states are calculated without spin–orbit coupling, which would split Ir 5d.", "The remaining notes are on the crystal's structure and ground state.", "r²SCAN puts the magnetic metals Cr, Fe and Co too low in energy beside many of their compounds, so one that has been made can seem unstable, most of all where that element is among its competing phases.", "r²SCAN can give a metal moments that are too large, or that the real one lacks, and can choose the wrong order."], "values": {"filled_shells": {"Co 3d": {"electrons_per_atom": 7.7, "centre_eV": -2.84, "lower_mark_eV": -5.1, "upper_mark_eV": -0.8}, "Ir 5d": {"electrons_per_atom": 8.0, "centre_eV": -3.85, "lower_mark_eV": -6.2, "upper_mark_eV": -1.0}}, "states_at_the_fermi_level_per_eV_per_atom": 0.74, "mean_states_per_eV_per_atom_in_ranges_from_the_fermi_level": {"−1.5 to 0 eV": 1.14, "−0.3 to 0 eV": 0.65, "0 to 0.3 eV": 0.87, "0 to 1.5 eV": 1.15}, "shares_at_the_fermi_level_percent": {"Co 3d": 73, "Ir 5d": 19, "the rest": 8}, "states_at_the_fermi_level_per_eV_per_atom_of_its_element": {"Co 3d": 0.72, "Ir 5d": 0.56}}, "structure": {"cell": {"a": 4.485, "b": 8.284, "c": 5.098}, "sites": [["Co", "4c", 0.0783, 0.25, 0.1285], ["Co", "8d", 0.2454, 0.5048, 0.8704], ["Ir", "4c", 0.0737, 0.25, 0.6223]], "relaxed_in": "r²SCAN", "starting_structure": "a calculated one from the Alexandria database"}, "ground_state": {"method": "r²SCAN", "program": "our DFT code", "energy_above_hull_meV_per_atom": 15, "magnetic_order": "ferromagnetic"}, "notes_on_the_results": {"notes": ["Within 1.5 eV of the Fermi level the density of states, per eV and atom and averaged over about 0.1 eV, is highest (1.63) at −1.05 eV. Within 1.5 eV of the Fermi level it is lowest (0.63) at −0.15 eV."]}, "run_times": {"this_property": ["Our DFT code, r²SCAN single point with density of states (16 atoms, 280 k-points, 1,560-point k-mesh for the density of states, spin-polarised): 3.2 min on 16 vCPUs (Intel Xeon)."]}}